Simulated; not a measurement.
{"formula": "Cs2SnBr6", "space_group": "Fm-3m", "property": "cell", "units": {"volume": "Å³ per atom", "a": "Å"}, "notes": ["A calculated cell leaves out zero-point and thermal expansion, unless its method names them.", "The starting structure is a calculated one from the Materials Project, with 9 atoms in the primitive cell.", "A method without structure_from relaxed the crystal itself. Its time sums all of its runs on this crystal, with any search of magnetic orders. A method with structure_from starts from that ground state, whose runs its time leaves out, and so does one with relaxed_again_from, which then relaxes the crystal by its own method. Runs on elements and free atoms, which many crystals share, are mostly left out too. Machines differ, so like runs' times can differ severalfold. K-points are counted before symmetry."], "calculated": {"the local density approximation": [{"method": "LDA", "program": "our DFT code", "values": {"volume": 32.09, "a": 10.492}, "vCPU_hours": 0.043, "longest_run": "Our DFT code, LDA single point (9 atoms, 3×3×3 k-mesh, spin-polarised): 8 s on 4 vCPUs (AMD EPYC)"}], "GGAs": [{"method": "AM05", "program": "VASP 6.6.1", "values": {"volume": 38.69, "a": 11.168}}, {"method": "BLYP", "program": "our DFT code", "values": {"volume": 44.06, "a": 11.662}, "vCPU_hours": 0.047, "longest_run": "Our DFT code, BLYP relaxation (9 atoms, 3×3×3 k-mesh, 6 steps): 12 s on 4 vCPUs (Intel Xeon)"}, {"method": "PBE", "program": "VASP 6.6.1", "values": {"volume": 39.57, "a": 11.252}}, {"method": "PBE", "program": "our DFT code", "values": {"volume": 39.62, "a": 11.257}, "vCPU_hours": 0.039, "longest_run": "Our DFT code, PBE single point (9 atoms, 3×3×3 k-mesh, spin-polarised): 9 s on 4 vCPUs (AMD EPYC)"}, {"method": "PBEsol", "program": "our DFT code", "values": {"volume": 35.12, "a": 10.813}, "vCPU_hours": 0.032, "longest_run": "Our DFT code, PBEsol single point (9 atoms, 3×3×3 k-mesh, spin-polarised): 9 s on 4 vCPUs (AMD EPYC)"}, {"method": "PBEsol", "program": "VASP 6.6.1", "values": {"volume": 35.04, "a": 10.805}}, {"method": "revPBE", "program": "our DFT code", "values": {"volume": 45.42, "a": 11.781}, "vCPU_hours": 0.043, "longest_run": "Our DFT code, revPBE single point (9 atoms, 3×3×3 k-mesh, spin-polarised): 9 s on 4 vCPUs (AMD EPYC)"}, {"method": "RPBE", "program": "our DFT code", "values": {"volume": 46.19, "a": 11.847}, "vCPU_hours": 0.05, "longest_run": "Our DFT code, RPBE relaxation (9 atoms, 3×3×3 k-mesh, 7 steps): 13 s on 4 vCPUs (Intel Xeon)"}], "GGAs with dispersion forces": [{"method": "BEEF-vdW", "program": "VASP 6.6.1", "values": {"volume": 40.73, "a": 11.361}}, {"method": "optB86b-vdW", "program": "VASP 6.6.1", "values": {"volume": 34.97, "a": 10.798}}, {"method": "optB88-vdW", "program": "VASP 6.6.1", "values": {"volume": 35.36, "a": 10.838}}, {"method": "PBE+D3", "program": "our DFT code", "values": {"volume": 35.98, "a": 10.901}, "vCPU_hours": 0.04, "longest_run": "Our DFT code, PBE+D3 single point (9 atoms, 3×3×3 k-mesh, spin-polarised): 9 s on 4 vCPUs (AMD EPYC)"}, {"method": "rev-vdW-DF2", "program": "VASP 6.6.1", "values": {"volume": 35.19, "a": 10.82}}, {"method": "revPBE+D3", "program": "our DFT code", "values": {"volume": 36.82, "a": 10.985}, "vCPU_hours": 0.037, "longest_run": "Our DFT code, revPBE+D3 single point (9 atoms, 3×3×3 k-mesh, spin-polarised): 9 s on 4 vCPUs (AMD EPYC)"}, {"method": "rVV10", "program": "VASP 6.6.1", "values": {"volume": 35.23, "a": 10.825}}, {"method": "vdW-DF-cx", "program": "VASP 6.6.1", "values": {"volume": 34.94, "a": 10.795}}, {"method": "vdW-DF2", "program": "VASP 6.6.1", "values": {"volume": 38.71, "a": 11.17}}, {"method": "vdW-DF3-opt2", "program": "VASP 6.6.1", "values": {"volume": 34.57, "a": 10.756}}], "meta-GGAs": [{"method": "LAK", "program": "VASP 6.6.1", "values": {"volume": 36.24, "a": 10.927}}, {"method": "MS2", "program": "VASP 6.6.1", "values": {"volume": 37.33, "a": 11.036}}, {"method": "r²SCAN", "program": "our DFT code", "values": {"volume": 36.84, "a": 10.987}, "vCPU_hours": 0.03, "H100_GPU_hours": 0.00073, "longest_run": "Our DFT code, r²SCAN relaxation (9 atoms, 3×3×3 k-mesh, 5 steps): 7 s on 4 vCPUs (Intel Xeon 6975P-C)"}, {"method": "r²SCAN", "program": "VASP 6.6.1", "values": {"volume": 36.78, "a": 10.981}}, {"method": "r²SCAN", "program": "ABINIT 10.8.3", "values": {"volume": 36.86, "a": 10.989}}, {"method": "r²SCAN+D3", "program": "our DFT code", "values": {"volume": 35.38, "a": 10.84}, "vCPU_hours": 0.039, "longest_run": "Our DFT code, r²SCAN+D3 relaxation (9 atoms, 3×3×3 k-mesh, 5 steps): 11 s on 4 vCPUs (AMD EPYC)"}, {"method": "r²SCAN+D4", "program": "our DFT code", "values": {"volume": 35.84, "a": 10.887}, "vCPU_hours": 0.039, "longest_run": "Our DFT code, r²SCAN+D4 single point with band energies (9 atoms, 3×3×3 k-mesh, bands at 20 k-points): 9 s on 4 vCPUs (Intel Xeon)"}, {"method": "r²SCAN+rVV10", "program": "our DFT code", "values": {"volume": 34.77, "a": 10.778}, "vCPU_hours": 0.05, "longest_run": "Our DFT code, r²SCAN+rVV10 relaxation (9 atoms, 3×3×3 k-mesh, 7 steps): 10 s on 4 vCPUs (AMD EPYC)"}, {"method": "SCAN", "program": "VASP 6.6.1", "values": {"volume": 36.13, "a": 10.916}}], "hybrid functionals": [{"method": "B3LYP", "program": "our DFT code", "values": {"volume": 41.74, "a": 11.454}, "vCPU_hours": 0.2, "H100_GPU_hours": 0.00073, "longest_run": "Our DFT code, B3LYP relaxation (9 atoms, 16 k-points, 5 steps): 23 s on 16 vCPUs (AMD EPYC)"}, {"method": "HSE06", "program": "our DFT code", "values": {"volume": 38.52, "a": 11.152}, "vCPU_hours": 0.19, "H100_GPU_hours": 0.00073, "longest_run": "Our DFT code, HSE06 relaxation (9 atoms, 16 k-points, 5 steps): 22 s on 16 vCPUs (AMD EPYC)"}, {"method": "HSE06", "program": "VASP 6.6.1", "values": {"volume": 38.99, "a": 11.197}}, {"method": "HSE06+D3", "program": "our DFT code", "values": {"volume": 34.41, "a": 10.74}, "vCPU_hours": 0.15, "longest_run": "Our DFT code, HSE06+D3 relaxation (9 atoms, 16 k-points, 4 steps): 12 s on 16 vCPUs (AMD EPYC)"}, {"method": "HSEsol", "program": "our DFT code", "values": {"volume": 35.25, "a": 10.826}, "vCPU_hours": 0.42, "H100_GPU_hours": 0.00073, "longest_run": "Our DFT code, HSEsol relaxation (9 atoms, 16 k-points, 5 steps): 67 s on 16 vCPUs (Intel Xeon)"}, {"method": "PBE0", "program": "our DFT code", "values": {"volume": 38.41, "a": 11.141}, "vCPU_hours": 0.16, "H100_GPU_hours": 0.00073, "longest_run": "Our DFT code, PBE0 relaxation (9 atoms, 16 k-points, 5 steps): 16 s on 16 vCPUs (AMD EPYC)"}, {"method": "r²SCAN0", "program": "our DFT code", "values": {"volume": 36.53, "a": 10.956}, "vCPU_hours": 0.17, "H100_GPU_hours": 0.00073, "longest_run": "Our DFT code, r²SCAN0 relaxation (9 atoms, 16 k-points, 4 steps): 19 s on 16 vCPUs (AMD EPYC)"}, {"method": "r²SCANh", "program": "our DFT code", "values": {"volume": 36.71, "a": 10.974}, "vCPU_hours": 0.18, "H100_GPU_hours": 0.00073, "longest_run": "Our DFT code, r²SCANh relaxation (9 atoms, 16 k-points, 4 steps): 23 s on 16 vCPUs (AMD EPYC)"}]}, "without_a_value": [{"methods": ["revTPSS in VASP"], "why": "Our set-up doesn't run it."}, {"methods": ["r²SCAN-L in VASP"], "why": "Our set-up doesn't run it."}, {"methods": ["OFR2 in VASP"], "why": "Our set-up doesn't run it."}]}